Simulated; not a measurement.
{"formula": "ZrTiZnAl", "space_group": "P4mm", "property": "relaxed structure and formation energy", "method": {"name": "r²SCAN", "program": "dft", "known_error": "On alloys and other crystals with few anions or none in our tests, it missed measured formation enthalpies by 0.05 eV per atom and volumes by 1.5% on average. Its competing phases and elements may have used any of our builds. Put on one zero, their energies agreed within 0.13 meV per atom in nine of ten, but about one magnetic run in fifty ended in another state."}, "notes": ["A learned potential took the relaxation's first steps, and DFT finished it. No distortion of lower symmetry was looked for, except any that an order of spins or orbitals brings, so the crystal may be unstable against one.", "The hull is built from a list of measured and predicted phases of these elements, in the same method. Most of those were relaxed by a learned potential and then loosely by DFT, which in a few left the potential's cell as it was.", "In our tests the cohesive energies of 22 transition metals missed by 0.4 eV per atom on average, and a compound carries its elements' errors in proportion.", "The states at the Fermi level are averaged over about 0.1 eV.", "Our list of phases has no other structure of this formula, so none was compared.", "r²SCAN can give a metal moments that are too large, or that the real one lacks, and can choose the wrong order."], "caution": "Some of these results are doubtful; see the notes after them.", "structure": {"cell": {"a": 2.947, "c": 7.969}, "sites": [["Zr", "1a", 0, 0, 0], ["Ti", "1a", 0, 0, 0.4916], ["Zn", "1b", 0.5, 0.5, 0.2584], ["Al", "1b", 0.5, 0.5, 0.7344]], "relaxed_in": "r²SCAN", "before_relaxation": {"source": "a calculated one from the Alexandria database", "space_group": "P4mm", "cell": {"a": 2.952, "c": 8.003}, "sites": [["Zr", "1a", 0, 0, 0], ["Ti", "1a", 0, 0, 0.4963], ["Zn", "1b", 0.5, 0.5, 0.2622], ["Al", "1b", 0.5, 0.5, 0.734]]}}, "values": {"formation_energy_eV_per_atom": -0.344, "energy_above_hull_meV_per_atom": 70, "cohesive_energy_eV_per_atom": 4.2, "band_gap_eV": 0.0, "states_at_fermi_level_per_eV_per_atom": 0.58, "unenhanced_sommerfeld_coefficient_mJ_per_K2_per_mol_of_atoms": 1.37, "density_g_per_cm3": 5.55, "volume_Å3_per_atom": 17.3, "magnetic_order": "ferromagnetic", "kind_of_order_is_decided_in_this_method": false, "net_moment_μB_per_formula_unit": 1.03, "dimensions_of_bonding": 3, "is_polar": true, "nearest_neighbours_Å": {"Ti–Zn": 2.79, "Ti–Al": 2.84, "Zr–Zn": 2.93}, "neighbours": {"Zr": "4 Zn at 2.93 Å, 4 Zr at 2.95 Å and 4 Al at 2.97 Å [cuboctahedron]", "Ti": "4 Zn at 2.79 Å, 4 Al at 2.84 Å and 4 Ti at 2.95 Å [cuboctahedron]", "Zn": "4 Ti at 2.79 Å, 4 Zr at 2.93 Å and 4 Zn at 2.95 Å [cuboctahedron]", "Al": "4 Ti at 2.84 Å, 4 Al at 2.95 Å and 4 Zr at 2.97 Å [cuboctahedron]"}, "shortest_distances_of_other_pairs_Å": {"Zn–Al": 3.79, "Zr–Ti": 3.92}, "lowest_mixture_of_other_formulas": [{"formula": "ZrZnAl", "space_group": "Imma", "share_of_atoms": 0.35, "formation_energy_eV_per_atom": -0.517, "structure_is_by_analogy": true}, {"formula": "Ti3Al", "space_group": "P6_3/mmc", "share_of_atoms": 0.333, "formation_energy_eV_per_atom": -0.296, "structure_is_from": "the Materials Project"}, {"formula": "ZrZn2", "space_group": "Fd-3m", "share_of_atoms": 0.2, "formation_energy_eV_per_atom": -0.374, "structure_is_from": "the Materials Project"}, {"formula": "Zr4Al3", "space_group": "P6/mmm", "share_of_atoms": 0.117, "formation_energy_eV_per_atom": -0.512, "structure_is_from": "the Materials Project"}], "energy_above_that_mixture_meV_per_atom": 70}, "notes_on_the_results": {"notes": ["The formation energy is relative to ω-Zr (lower in r²SCAN than its usual form), ω-Ti (lower in r²SCAN than its usual form), hcp Zn and fcc Al.", "The magnetic order is undecided, since the lowest states are too close to rank with confidence."]}, "run_times": {"relaxation_and_ground_state": ["The learned potential PET-MAD, first guess at the structure, which DFT may not use (4 atoms): 9 s on 4 vCPUs (AMD EPYC).", "r²SCAN single point, 11 runs: from 8 s (4 atoms, 128 k-points, spin-polarised) to 26 s (8 atoms, 288 k-points, spin-polarised, light settings) on 4 vCPUs (AMD EPYC), summing to 3.0 min.", "r²SCAN single point, 4 runs (spin-polarised): from 11 s (8 atoms, 1,536 k-points) to 46 s (16 atoms, 768 k-points) on 16 vCPUs (AMD EPYC), summing to 95 s.", "r²SCAN relaxation (4 atoms, 588 k-points, spin-polarised, 6 steps): 18 s on 4 vCPUs (AMD EPYC).", "r²SCAN relaxation, 4 runs (spin-polarised): from 14 s (4 atoms, 3,072 k-points, 4 steps) to 78 s (16 atoms, 768 k-points, 4 steps) on 16 vCPUs (AMD EPYC), summing to 2.2 min.", "r²SCAN single point with band energies (4 atoms, 3,072 k-points, bands at 288 k-points, spin-polarised): 19 s on 16 vCPUs (AMD EPYC).", "Together these used 80 vCPU-minutes."]}}